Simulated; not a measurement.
{"formula": "ScPd3In2", "space_group": "P-3m1", "property": "orbital make-up of the electronic states", "method": {"name": "r²SCAN, with Löwdin's projections of the states", "program": "our DFT code", "known_error": "In our tests on 61 crystals, our DFT code and VASP agreed within 0.05 eV on a centre and 1 point on a share nine times in ten, but another choice of orbitals often changes a share by 10 to 60% of itself, and typically moves a centre by 0.1 eV, or by 0.3 for an early metal's d and 0.7 for a metal's p."}, "notes": ["Our DFT code projects the states on free atoms' orbitals, made orthogonal by Löwdin's method, and our own script averages over energy, so counts and shares are approximate.", "A shell's centre is the mean energy of the middle 80% of its filled states, over all its element's atoms, and its marks are the means around their 10% and 90% points. Its count includes its share of the bonds, so a formally empty shell has one too.", "Energies are from the Fermi level, and states are counted down to −12 eV, or −17 for Sc 3d, In 5s and In 5p. A shell may have gaps between its marks, so its centre is a mean and needn't be a level. Weight in a distant band can pull a mark far out, and the centre too.", "Densities of states are of both spins, and are converged to about 5%, except beside narrow peaks and in dips. Those at the Fermi level are averaged over about 0.1 eV, so beside a steep edge they take in its tail.", "The rest of the states lies in shells that aren't named, such as most elements' outer s, or in no orbital, as between the atoms. Most metals' empty p shells aren't projected on, so their neighbours' counts and shares take in part of that weight.", "The d shell of Sc is wide enough to take in part of the neighbours' states, so its weight in the filled states and at the Fermi level can be too high.", "These states are calculated without spin–orbit coupling, which would split In 5p."], "values": {"filled_shells": {"Sc 3d": {"electrons_per_atom": 1.7, "centre_eV": -2.61, "lower_mark_eV": -5.4, "upper_mark_eV": -0.3}, "Pd 4d": {"electrons_per_atom": 9.3, "centre_eV": -3.4, "lower_mark_eV": -4.7, "upper_mark_eV": -2.1}, "In 5s": {"electrons_per_atom": 1.1, "centre_eV": -6.47, "lower_mark_eV": -8.5, "upper_mark_eV": -1.8}, "In 5p": {"electrons_per_atom": 2.3, "centre_eV": -3.34, "lower_mark_eV": -6.6, "upper_mark_eV": -0.5}}, "states_at_the_fermi_level_per_eV_per_atom": 0.43, "mean_states_per_eV_per_atom_in_ranges_from_the_fermi_level": {"−1.5 to 0 eV": 0.43, "−0.3 to 0 eV": 0.42, "0 to 0.3 eV": 0.41, "0 to 1.5 eV": 0.41}, "shares_at_the_fermi_level_percent": {"In 5p": 34, "Pd 4d": 25, "Sc 3d": 25, "In 5s": 5, "the rest": 11}, "states_at_the_fermi_level_per_eV_per_atom_of_its_element": {"Sc 3d": 0.65, "Pd 4d": 0.22, "In 5s": 0.062, "In 5p": 0.43}}, "structure": {"cell": {"a": 4.624, "c": 11.298}, "sites": [["Sc", "2d", "1/3", "2/3", 0.1659], ["Pd", "2c", 0, 0, 0.2528], ["Pd", "2d", "1/3", "2/3", 0.4168], ["Pd", "2d", "1/3", "2/3", 0.9164], ["In", "1a", 0, 0, 0], ["In", "1b", 0, 0, 0.5], ["In", "2d", "1/3", "2/3", 0.6703]], "relaxed_in": "r²SCAN", "starting_structure": "a calculated one from the Alexandria database"}, "ground_state": {"method": "r²SCAN", "program": "our DFT code", "energy_above_hull_meV_per_atom": 4, "magnetic_order": "none"}, "notes_on_the_results": {"notes": ["Within 1.5 eV of the Fermi level the density of states, per eV and atom and averaged over about 0.1 eV, is highest (0.72) at −1.00 eV. It stays above half of that from −1.18 to +0.28 eV. Within 1.5 eV of the Fermi level it is lowest (0.19) at −1.35 eV."]}, "run_times": {"this_property": ["Our DFT code, r²SCAN single point with density of states (12 atoms, 324 k-points, 1,536-point k-mesh for the density of states): 24 s on 16 vCPUs (AMD EPYC)."]}}